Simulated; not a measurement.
{"formula": "ZrPd7", "space_group": "Fm-3m", "property": "Bader charges", "method": {"name": "r²SCAN, with Bader's analysis of the density", "program": "our DFT code", "known_error": "In our tests on over 100 crystals, our DFT code's and VASP's mean charges of an element differed by 0.01 e in the median, and by about 0.3 e at most, in perchlorates, where our DFT code's match a calculation with all the electrons."}, "notes": ["Sites are numbered by element in the order of the structure's list, and are given only where an element's atoms differ by 0.05 e or more.", "A Bader charge is not an oxidation state: in a salt it's usually smaller, and in an alloy it also counts how the atoms share the space.", "Our own script averages the atoms' charges, and gives any maximum of the density on a bond between two like atoms of a non-metal or metalloid to those atoms.", "Electrons between the atoms, as in an electride, count as an atom's unless the density has a maximum there."], "caution": "The crystal's structure or ground state is in some doubt; see the notes after the results.", "values": {"mean_charges_e": {"Zr": 1.81, "Pd": -0.26}, "charges_of_unlike_sites_e": {"Pd1": -0.01, "Pd2": -0.3}, "mean_basin_volumes_Å3": {"Zr": 12.4, "Pd": 15.9}}, "structure": {"cell": {"a": 7.911}, "sites": [["Zr", "4a", 0, 0, 0], ["Pd", "4b", 0.5, 0.5, 0.5], ["Pd", "24d", 0, 0.25, 0.25]], "relaxed_in": "r²SCAN", "starting_structure": "a calculated one from the Alexandria database"}, "ground_state": {"method": "r²SCAN", "program": "our DFT code", "energy_above_hull_meV_per_atom": 56, "magnetic_order": "none"}, "notes_on_the_results": {"notes": ["The remaining notes are on the crystal's structure and ground state.", "Another structure of this formula, one from Alexandria in space group I4/mmm, lies 44 meV per atom below the crystal."]}, "run_times": {"this_property": ["Our DFT code, r²SCAN single point with Bader charges (8 atoms, 9×9×9 k-mesh): 14 s on 4 vCPUs (Intel Xeon)."]}}